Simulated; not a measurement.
{"formula": "Ba2Sr(BO3)2", "space_group": "R-3m", "property": "Bader charges", "method": {"name": "r²SCAN, with Bader's analysis of the density", "program": "our DFT code", "known_error": "In our tests on over 100 crystals, our DFT code's and VASP's mean charges of an element differed by 0.01 e in the median, and by about 0.3 e at most, in perchlorates, where our DFT code's match a calculation with all the electrons."}, "notes": ["A Bader charge is not an oxidation state: in a salt it's usually smaller, and in an alloy it also counts how the atoms share the space.", "Our own script averages the atoms' charges, and gives any maximum of the density on a bond between two like atoms of a non-metal or metalloid to those atoms.", "The remaining notes are on the crystal's structure and ground state.", "The gap in r²SCAN is typically 20 to 30% too narrow, by our tests."], "caution": "The crystal's structure or ground state is in some doubt; see the notes after the results.", "values": {"mean_charges_e": {"Ba": 1.6, "Sr": 1.63, "B": 2.39, "O": -1.6}, "mean_basin_volumes_Å3": {"Ba": 23.9, "Sr": 16.8, "B": 1.7, "O": 16.2}}, "structure": {"cell": {"a": 5.517, "c": 18.761}, "sites": [["Ba", "6c", 0, 0, 0.2111], ["Sr", "3a", 0, 0, 0], ["B", "6c", 0, 0, 0.4231], ["O", "18h", 0.1449, 0.8551, 0.5771]], "relaxed_in": "r²SCAN", "starting_structure": "a calculated one from the Open Quantum Materials Database"}, "ground_state": {"method": "r²SCAN", "program": "our DFT code", "energy_above_hull_meV_per_atom": 7, "magnetic_order": "none"}, "notes_on_the_results": {"notes": ["The remaining notes are on the crystal's structure and ground state.", "The crystal lies 7 meV per atom above another structure of this formula, one from OQMD in space group C2/m."]}, "run_times": {"this_property": ["Our DFT code, r²SCAN single point with Bader charges (11 atoms, 245 k-points): 11 s on 4 vCPUs (AMD EPYC)."]}}